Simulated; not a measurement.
{"formula": "La3Ni2B2N3", "space_group": "I4/mmm", "property": "phonon spectrum", "method": {"name": "harmonic phonons by finite displacements in r²SCAN", "program": "The DFT code for the forces and phonopy 4.13 for the interpolation, with our own scripts for the force constants and sums", "known_error": "In our tests on crystals that r²SCAN makes metals without moments, the entropy at 298 K was typically 2% from the measured one and at worst 13% too low (13 crystals), the highest optical frequency at Γ, without any longitudinal shift, typically 4% and at worst 14% (14), and the zone's boundary wasn't tested."}, "notes": ["The force constants are from frozen waves at 10 distinct wavevectors, on a superlattice that is at least 10 Å across.", "The electrons are smeared by 0.15 eV, which weakens any anomaly that comes from the Fermi surface.", "The sums over the modes are given whether or not the crystal survives to each temperature, and leave out anharmonicity, thermal expansion and the electrons' part.", "The k-points can move a metal's low modes far: in our tests a denser mesh raised one by half in one metal, and made a large imaginary one real in another.", "An instability that the Fermi surface causes between the calculated wavevectors could be missed, as could a weak one to a uniform strain.", "The Debye temperature is that of a Debye spectrum with the same mean frequency, and can lie far from the usual one, which rests on the sound waves.", "The dispersion's lines are in the reciprocal axes of the conventional cell, and run from Γ up to the wave that doubles the primitive cell.", "Wavevectors q are in the reciprocal axes of the conventional cell."], "values": {"has_imaginary_modes": false, "highest_frequency_cm-1": 1014, "optical_frequencies_at_gamma_cm-1": [95, 95, 100, 100, 132, 143, 143, 154, 176, 191, 205, 205, 222, 222, 295, 322, 322, 326, 326, 385, 396, 410, 410, 496, 496, 1003, 1004], "frequencies_at_zone_boundary_cm-1": {"q = (0, 0, 1)": [50, 50, 55, 55, 87, 91, 118, 118, 145, 145, 157, 193, 200, 207, 207, 222, 222, 284, 317, 317, 330, 330, 366, 410, 410, 417, 497, 497, 994, 1014], "q = (1/2, 0, 1/2)": [87, 94, 107, 110, 110, 118, 148, 158, 164, 164, 179, 179, 185, 202, 203, 259, 282, 343, 347, 350, 354, 394, 395, 430, 461, 464, 468, 470, 988, 999], "q = (1/2, 1/2, 0)": [117, 125, 125, 128, 139, 145, 145, 147, 151, 170, 175, 175, 177, 217, 224, 244, 254, 285, 306, 326, 329, 341, 372, 400, 423, 425, 494, 496, 988, 996]}, "dispersion_cm-1": {"(ζ, 0, 0)": {"ζ = 0": [0, 0, 0, 95, 95, 100, 100, 132, 143, 143, 154, 176, 191, 205, 205, 222, 222, 295, 322, 322, 326, 326, 385, 397, 410, 410, 496, 496, 1003, 1004], "ζ = 1/2": [87, 94, 107, 110, 110, 118, 148, 159, 164, 165, 178, 180, 184, 201, 204, 259, 282, 344, 347, 350, 355, 393, 395, 430, 461, 464, 468, 470, 988, 999], "ζ = 1": [50, 50, 55, 55, 87, 91, 118, 118, 145, 145, 157, 193, 200, 207, 207, 222, 222, 284, 317, 317, 330, 330, 366, 410, 410, 417, 497, 497, 994, 1014]}, "(ζ, ζ, 0)": {"ζ = 0": [0, 0, 0, 95, 95, 100, 100, 132, 143, 143, 154, 176, 191, 205, 205, 222, 222, 295, 322, 322, 326, 326, 385, 397, 410, 410, 496, 496, 1003, 1004], "ζ = 1/4": [88, 89, 91, 119, 125, 130, 131, 146, 151, 158, 173, 176, 178, 186, 218, 238, 266, 309, 326, 332, 362, 371, 385, 396, 416, 460, 462, 497, 991, 1000], "ζ = 1/2": [117, 125, 125, 128, 139, 145, 145, 147, 151, 170, 175, 175, 177, 217, 224, 244, 254, 285, 306, 326, 329, 341, 372, 400, 423, 425, 494, 496, 988, 996]}, "(0, 0, ζ)": {"ζ = 0": [0, 0, 0, 95, 95, 100, 100, 132, 143, 143, 154, 176, 191, 205, 205, 222, 222, 295, 322, 322, 326, 326, 385, 397, 410, 410, 496, 496, 1003, 1004], "ζ = 1/2": [27, 27, 49, 76, 76, 112, 112, 117, 144, 144, 157, 188, 191, 206, 206, 222, 222, 289, 319, 319, 328, 328, 371, 410, 410, 410, 496, 496, 996, 1011], "ζ = 1": [50, 50, 55, 55, 87, 91, 118, 118, 145, 145, 157, 193, 200, 207, 207, 222, 222, 284, 317, 317, 330, 330, 366, 410, 410, 417, 497, 497, 994, 1014]}}, "density_of_states": {"bin_width_cm-1": 100, "percent_of_modes": [8, 38, 12, 20, 16, 0, 0, 0, 0, 5, 1]}, "mean_frequency_cm-1": 300, "mean_frequency_by_element_cm-1": {"La": 128, "Ni": 191, "B": 534, "N": 388}, "debye_temperature_of_the_mean_frequency_K": 575, "widest_gap_cm-1": 490, "branch_groups": [{"branches": 28, "range_cm-1": [0, 498], "kinetic_energy_percent": {"La": 32, "N": 29, "Ni": 21, "B": 17}}, {"branches": 2, "range_cm-1": [988, 1014], "kinetic_energy_percent": {"B": 56, "N": 44}}], "zero_point_energy_meV_per_atom": 55.7, "vibrational_free_energy_meV_per_atom": {"50 K": 55, "100 K": 53, "200 K": 41, "298 K": 21, "600 K": -81, "1000 K": -272}, "vibrational_entropy_J_per_K_mol_atoms": {"50 K": 1.6, "100 K": 6.5, "200 K": 16.4, "298 K": 24.0, "600 K": 39.6, "1000 K": 51.8}, "isochoric_heat_capacity_J_per_K_mol_atoms": {"50 K": 4.0, "100 K": 10.5, "200 K": 17.6, "298 K": 20.6, "600 K": 23.5, "1000 K": 24.4}, "isochoric_specific_heat_at_298_K_J_per_g_K": 0.344, "mean_on_site_force_constant_N_per_m": {"La": 149, "Ni": 138, "B": 216, "N": 160}, "rms_displacement_along_one_axis_at_298_K_Å": {"La": 0.068, "Ni": 0.071, "B": 0.077, "N": 0.085}, "rms_displacement_along_one_axis_at_0_K_Å": {"La": 0.033, "Ni": 0.041, "B": 0.059, "N": 0.061}, "rms_displacement_by_axis_at_298_K_Å": {"La": {"c": 0.069, "perpendicular to c": 0.067}, "Ni": {"c": 0.068, "perpendicular to c": 0.073}, "B": {"c": 0.074, "perpendicular to c": 0.078}, "N": {"c": 0.08, "perpendicular to c": 0.087}}}, "measured": ["Measured: Debye temperature 303 K (polycrystal, calorimetric, T^3 term of the normal-state heat capacity in 9 T)."], "structure": {"cell": {"a": 3.761, "c": 19.882}, "sites": [["La", "2a", 0, 0, 0], ["La", "4e", 0, 0, 0.3691], ["Ni", "4d", 0, 0.5, 0.25], ["B", "4e", 0, 0, 0.2006], ["N", "2b", 0, 0, 0.5], ["N", "4e", 0, 0, 0.1279]], "relaxed_in": "r²SCAN", "starting_structure": "a measured one from the Crystallography Open Database"}, "ground_state": {"method": "r²SCAN", "program": "dft", "energy_above_hull_meV_per_atom": 14, "magnetic_order": "none"}, "notes_on_the_results": {"notes": ["The zone's boundary is listed only where a wave doubles the cell. The softest mode there has 53% of its kinetic energy on La and 36% on Ni, and moves the atoms mostly perpendicular to c."]}, "run_times": {"this_property": ["r²SCAN single point (10 atoms, 1,024 k-points): 28 s on 4 vCPUs (AMD EPYC).", "r²SCAN single point, 67 runs: from 35 s (10 atoms, 1,024 k-points) to 5.7 min (40 atoms, 256 k-points) on 16 vCPUs, summing to 2.5 h.", "phonopy, phonon spectrum and thermal properties from given force constants (10 atoms): 2 s on 4 vCPUs (AMD EPYC).", "phonopy, phonon density of states from given force constants (10 atoms): 2 s on 4 vCPUs (AMD EPYC).", "phonopy, phonon dispersion from given force constants (10 atoms): 2 s on 4 vCPUs (AMD EPYC).", "Together these used 40 vCPU-hours."]}}